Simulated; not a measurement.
{"formula": "Ce3PtIn11", "space_group": "P4/mmm", "property": "magnetic ground state among collinear orders", "method": {"name": "r²SCAN", "program": "dft", "known_error": "On compounds of Ce, Yb and the actinides in our tests, it told rightly whether a magnet has a net moment or is an antiferromagnet in 29 of 41, and gave moments to 30 of 43 that have no magnetic order."}, "notes": ["The moments are spins alone, and a site's is that within a sphere whose radius is about 0.4 of its atom's shortest bond.", "A label such as Ce1 counts that element's sites, in the structure's order.", "r²SCAN leaves the 4f electron of trivalent Ce at the Fermi level, which can make an insulator a metal. A partly filled 4f shell has several states in r²SCAN, and a calculation can end in one that is up to 0.1 eV per atom above the lowest.", "r²SCAN can give a metal moments that are too large, or that the real one lacks, and can choose the wrong order.", "The moment on Ce is the spin alone, without the orbital moment, which opposes the spin and is usually larger."], "caution": "Some of these results are doubtful; see the notes after them.", "structure": {"cell": {"a": 4.719, "c": 16.9}, "sites": [["Ce", "1a", 0, 0, 0], ["Ce", "2g", 0, 0, 0.2776], ["Pt", "1b", 0, 0, 0.5], ["In", "1c", 0.5, 0.5, 0], ["In", "2h", 0.5, 0.5, 0.2784], ["In", "4i", 0, 0.5, 0.1381], ["In", "4i", 0, 0.5, 0.411]], "relaxed_in": "r²SCAN", "starting_structure": "a calculated one from the Open Quantum Materials Database"}, "values": {"magnetic_order": "antiferromagnetic", "kind_of_order_is_decided_in_this_method": true, "net_moment_μB_per_formula_unit": 0.0, "site_moments_μB": {"Ce1": [0.99, -0.99], "Ce2": [0.98, -0.98]}, "list_of_orders": [{"order": "the ground state's order (spins opposed in none of the Ce1–Ce2 pairs at 4.69 Å, all of the Ce1–Ce1 pairs at 4.72 Å and all of the Ce2–Ce2 pairs at 4.72 Å)", "energy_meV_per_magnetic_atom": -34}, {"order": "spins opposed in none of the Ce1–Ce2 pairs at 4.69 Å, half of the Ce1–Ce1 pairs at 4.72 Å and half of the Ce2–Ce2 pairs at 4.72 Å", "energy_meV_per_magnetic_atom": -30}, {"order": "spins opposed in half of the Ce1–Ce2 pairs at 4.69 Å, none of the Ce1–Ce1 pairs at 4.72 Å and none of the Ce2–Ce2 pairs at 4.72 Å", "energy_meV_per_magnetic_atom": -27}, {"order": "spins opposed in all of the Ce1–Ce2 pairs at 4.69 Å, none of the Ce1–Ce1 pairs at 4.72 Å and none of the Ce2–Ce2 pairs at 4.72 Å", "energy_meV_per_magnetic_atom": -24}, {"order": "parallel spins", "energy_meV_per_magnetic_atom": 0}]}, "ground_state": {"method": "r²SCAN", "program": "dft", "energy_above_hull_meV_per_atom": 0}, "notes_on_the_results": {"notes": ["By their coarse meshes of k-points, the list's energies can be several meV off.", "Spins are parallel out to 4.69 Å, and opposed in all of the Ce1–Ce1 pairs at 4.72 Å and in all of the Ce2–Ce2 pairs at 4.72 Å. The spins form (111) layers 0.9 to 1.5 Å apart, three up and three down.", "This is the lowest state found from 13 collinear starts. The list's distances and energies, per Ce, are from rougher runs with fewer k-points, on the structure relaxed from parallel spins. With the full k-points, and relaxed only where that promised a gain, this state lies 36 meV per Ce below the state that parallel spins led to. Relaxing this order promised next to no gain, so its structure is the one to which the parallel start relaxed. The list leaves out further states, from −23 up.", "Its bands and formation energy have no values with spin–orbit coupling, since the run with it ended with other moments than the run without, which may or may not be the coupling's doing.", "The sizes of their spin moments in μB with the coupling, and in brackets without it, are: Ce 0.03 to 0.97 (0.98)."]}}